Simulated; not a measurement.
{"formula": "YCu4Sn", "space_group": "F-43m", "property": "Mössbauer parameters", "of": {"nucleus": "119Sn"}, "method": {"name": "r²SCAN", "program": "dft", "known_error": "In our tests its isomer shifts missed 27 measured ones by 0.12 mm/s on average, and its splittings were typically a quarter off, and too large for tin(II)."}, "notes": ["The parameters are for atoms at rest. Velocities are for the γ ray of 23.87 keV.", "The isomer shift is against CaSnO₃ or SnO₂, from the density at the nucleus by a straight line that is fitted to the measured shifts of 27 sites. How well it ranks similar crystals hasn't been tested.", "The values leave out spin–orbit coupling."], "values": {"sites": {"Sn": {"isomer_shift_mm_per_s": 1.81, "quadrupole_splitting_mm_per_s": 0}}}, "structure": {"cell": {"a": 7.221}, "sites": [["Y", "4a", 0, 0, 0], ["Cu", "16e", 0.625, 0.625, 0.625], ["Sn", "4c", 0.25, 0.25, 0.25]], "relaxed_in": "r²SCAN", "starting_structure": "a calculated one from the Alexandria database"}, "ground_state": {"method": "r²SCAN", "program": "dft", "energy_above_hull_meV_per_atom": 142, "magnetic_order": "none"}, "notes_on_the_results": {"notes": ["By Löwdin's projections, Sn's valence shell holds 1.44 s and 3.33 p electrons. These counts move charge from anions to cations, so they compare only between sites with like neighbours, and to about 0.03 electron. In a few test crystals an s electron was worth about +3.6 mm/s of shift, and a p electron −0.4."]}, "run_times": {"this_property": ["r²SCAN single point with electric field gradients, 2 runs (6 atoms): 12 s (2,000 k-points) and 28 s (16×16×16 k-mesh) on 4 vCPUs (AMD EPYC).", "r²SCAN single point (6 atoms, 1,024 k-points): 11 s on 4 vCPUs (AMD EPYC).", "Together these used 3.4 vCPU-minutes."]}}